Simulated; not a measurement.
{"fragment": "SiHF", "formula": "SiHF", "face": "CsCl-type RuSi(110)", "about": "Part of a network of reactions for the thermal atomic layer deposition of RuSi on itself. The slab was cut from the crystal at rev-vdW-DF2's lattice (a = 2.931 Å), and is 6.3 Å thick, with its lowest 50% of atoms held and Ru and Si outermost. In rev-vdW-DF2 it had the lowest surface energy of 8 endings of 5 low-index faces that aren't polar, each in its smallest cell, at chemical potentials midway between those of the film's equilibria with its two neighbouring solids. In rev-vdW-DF2's tests of this slab with Cl, CO and an adatom, a finer k-mesh than the energies' moved an energy of adsorption by up to 0.03 eV (1.5%), a wider cell (where the site was the same) by 0.02 eV (1.1%), and more held layers by 0.04 eV (2.2%), where the percentages are of those energies' mean size. The film is taken to be this form of the crystal, though it may grow in another, or be amorphous.", "method": "Plane-wave PAW DFT. rev-vdW-DF2 made the structures and vibrations, from starts that learned potentials proposed, and r²SCAN+rVV10, optB88-vdW and RPBE are single points on those structures. optB88-vdW is close kin to rev-vdW-DF2, so their agreement shows little, and RPBE has no dispersion, so it binds large fragments too weakly. A star marks what is adsorbed. Each fragment is alone in its cell on a clean face, where a film that grows is crowded and rough. Energies are electronic, with no zero-point energy unless they say so. The slab is Ru32Si32, with its lowest 32 atoms held, in a cell of 0.97 nm² by 22.5 Å, with a dipole correction. Its k-mesh is 2×2 shifted for structures and 3×3 for energies, which are extrapolated from a Gaussian smearing of 0.2 eV. Each energy had a search for lower electronic states. rev-vdW-DF2's also tested for a magnet, and the other methods have spin only where it found one. Free molecules and solids were relaxed in rev-vdW-DF2 too, in cells and meshes of their own, and each method has one cutoff for them and the slab. Atoms count as bonded within 1.22 times the sum of their covalent radii plus 0.1 Å, and hollows of different stacking aren't told apart. Wavenumbers are with the slab held still, so by the reduced mass the stretch of a bond to one of its atoms is too low, by up to about half where that atom is much the lighter.", "search": "The learned potential PET-MAD relaxed 40 starts, which were made by docking it at random sites. It then tried 16 changes to the lowest. Another learned potential relaxed 96 more starts. DFT relaxed 2 of the proposed structures.", "known_errors": ["Against 9 binding energies of H, O and small molecules on Ru, Rh and Ir, derived from measurements, the mean absolute error was 0.33 eV (29% of the mean size) in rev-vdW-DF2, 0.49 (43%) in r²SCAN+rVV10, 0.33 (29%) in optB88-vdW and 0.29 (25%) in RPBE. In rev-vdW-DF2, all of them were too strong. RPBE's error is mostly that of NH₃ and two alkanes, which it binds too weakly or not at all. In rev-vdW-DF2, 7 differences between them of over 0.2 eV (0.61 on average) were 25% off, and 100% had the right sign. So rev-vdW-DF2 missed our pass mark (0.2 eV and 25%, with differences under 50% off and 85% right in sign). Trends between faces are barely tested. No measured case had a halogen, a precursor or a large ligand, or was on Mo or a compound.", "A random 75 early fragments were searched again, about three times as hard and from another seed. In rev-vdW-DF2 that found a state over 0.1 eV lower (3% of a mean formation energy) in 6 of them, by at most 0.8 eV. The larger ones among them had had about 50 to 65 starts on PET-MAD, where later ones have 112."], "first_starts_that_became_something_else_on_PET-MAD": {"SiF* + H*": 23}, "formation_energy_eV": {"reaction": "HF(g) + SiH4(g) → SiHF* + 2 H2(g)", "rev-vdW-DF2": -2.05, "r²SCAN+rVV10": -2.12, "optB88-vdW": -2.02, "RPBE": -1.49, "range": "0.63 eV, 33% of their mean size (0.10 eV without RPBE)", "signs": "agree"}, "in_rev-vdW-DF2": {"bonded": "Si to 2 Ru and 1 Si", "bonds_to_the_slab_Å": {"Si2–Ru(s)": [2.44, 2.44], "Si2–Si(s)": [2.87]}, "own_bonds_Å": {"F1–Si2": 1.63, "Si2–H3": 1.5}, "bader_charge_e": 0.25, "bader_charges_e": {"F1": -0.86, "Si2": 1.75, "H3": -0.63}, "work_function_eV": {"clean": 5.14, "with_it": 5.42}, "d_band_centre_of_the_bonded_atoms_when_clean_eV": -1.33, "largest_move_of_a_slab_atom_Å": 0.11, "wavenumbers_cm-1": "71 95 179 180 315 494 798 825 2086", "poses_and_their_eV_above_it_on_the_structures_mesh": [["Si to 2 Ru and 1 Si", 0.0], ["Si to 2 Ru and 1 Si; H to 1 Ru", 0.11]], "structure_Å": "F1 0.00 0.00 2.89; Si2 1.04 -0.74 1.89; H3 1.97 -1.41 2.87; Si(s) 2.73 -1.95 -0.09; Ru(s) 0.15 -1.89 -0.07; Ru(s) 1.82 0.47 -0.07"}, "run_times": ["a search for a fragment's poses with the learned potential PET-MAD (67 atoms): 115 s on 16 vCPUs (AMD EPYC).", "relaxations with a learned potential, and not DFT (67 atoms): 12 s on one shared H100.", "rev-vdW-DF2 relaxation of a slab, 3 runs (64 to 67 atoms): 22 to 54 s each on 16 vCPUs (AMD EPYC, Intel Xeon).", "rev-vdW-DF2 single point on a slab, with a search for lower electronic states, 3 runs (64 to 67 atoms): 13 to 261 s each on 16 vCPUs (AMD EPYC, Intel Xeon).", "r²SCAN+rVV10 single point on a slab, with a search for lower electronic states, 2 runs (64 to 67 atoms): 57 to 184 s each on 16 vCPUs (AMD EPYC, Intel Xeon).", "optB88-vdW single point on a slab, with a search for lower electronic states, 2 runs (64 to 67 atoms): 25 to 64 s each on 16 vCPUs (AMD EPYC, Intel Xeon).", "RPBE single point on a slab, with a search for lower electronic states, 2 runs (64 to 67 atoms): 15 to 48 s each on 16 vCPUs (AMD EPYC, Intel Xeon).", "rev-vdW-DF2 force constants of an adsorbate by finite differences in the DFT code (67 atoms): 173 s on 16 vCPUs (AMD EPYC)."]}